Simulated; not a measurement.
{"material": "amorphous Tb₀.₆In₀.₄O₁.₅ on monolayer WSe₂", "family": "amorphous insulators on monolayer channels", "design": {"channel": "WSe2", "host": "Tb", "guest": "In", "share": 0.4, "nitrogen": 0}, "what": "one periodic stack of partly crystallised Tb₀.₆In₀.₄O₁.₅ and monolayer WSe₂, with two interfaces", "formula": "In20Tb30W12H8O79Se24", "method": "A stack is periodic, with one perfect trigonal prismatic sheet of 12 formula units between the two faces of a film of the insulator. The film was melted and quenched alone by the learned potential PET-MAD, with every mass set to 25 u, and four hydrogens on each face, which extra anions balance (two H₂O in an oxide). Restraints kept it within 21 Å, the anions apart, and each hydrogen on an anion near its face. That potential, with D3's dispersion, laid the sheet on the film and set the stack's height. Then r²SCAN+rVV10 relaxed its atoms for up to about eight steps at Γ, and r²SCAN at one other k-point lined up the sheet and the film's middle by the potentials at their atoms. The insulator's edges are medians over 6 cells of the glass alone, which PET-MAD quenched and r²SCAN relaxed. They are from PBE0 with 1/ε∞ of exact exchange, in one snapshot of PET-MAD's zero-point and 300 K vibrations. The sheet is cut from the 2H crystal, as r²SCAN+rVV10 relaxes that. Its edges are the free sheet's in HSE06, each moved as spin–orbit coupling moves r²SCAN's. The code is our DFT code, but for the crystal, the spin–orbit shifts and the glass's ε∞, which are VASP's.", "check_against_measurements": {"summary": "This method failed its check, against 20 barriers for holes by photoemission on MoS₂ and WS₂ of one or more layers. A change of insulator was 1.31 eV off (root mean square), where 0.5 was allowed and predicting no change gives 1.28. The values were 1.0 eV off, and the worst, one each of TiO₂ and ZnO, 2.5 eV. Three changes of channel on silica were 0.95 eV off, against 0.57. Six conduction edges by internal photoemission were from 0.4 eV too low to 1.4 eV too high. These figures are from before hydrogen was tethered to the anions in the melt. The channel's gap, which the barrier for electrons subtracts, is unchecked, as are the density, the permittivity and the bonds.", "properties": {}}, "known_limit": "Where our DFT code holds a lanthanide's 4f shell in the core, it uses pslibrary's PAW files with an added f projector. That projector was set by agreement with VASP, so a repeat in VASP isn't wholly independent.", "caveats": ["The barriers rest on the dipoles of the film's faces, which the potential and the assumed amount of hydrogen set, and the standard errors leave that out. The potential feels no long-range field, and nothing keeps a film unpolarised. So a stack's barriers are for the film's middle, between faces whose own can differ by 2 eV. An insulator that is grown on a sheet may meet it quite differently, and its screening of the sheet's gap isn't included.", "A stack has a gap if r²SCAN gives it over 0.3 eV at its one k-point. The others are averaged in, and the mean is unsound if they are the majority.", "The learned potential treated Tb as Y. DFT has Tb with its 4f shell in the core, so the edges leave out any 4f levels.", "By our own rule, a cell is partly crystallised if its cations' strongest Bragg peak is over half a perfect crystal's. Glassy ones have 0.15 to 0.4 of it, and some lie between.", "The hybrid's gaps of these glasses can miss those of real films by about 2 eV either way. Silica's is 9.9 eV against a measured 8.9 (Afanas'ev and Stesmans, 2000).", "The quick quench leaves defects in some films, such as molecules of water, or silicon with under four anions."], "this_stack": {"electron_barrier_ev": 0.835, "hole_barrier_ev": 1.658, "r2scan_gap_at_one_k_point_ev": 2.226}, "mean_of_all_stacks": {"electron_barrier_ev": 1.053, "hole_barrier_ev": 1.439, "percent_with_a_gap": 93.75}, "partly_crystallised": true, "strongest_bragg_peak_of_the_cations": 0.534, "closest_pair_across_without_hydrogen": {"atoms": "Se–O", "angstrom": 2.96}, "hydrogens_on_no_anion": 0, "oxygens_with_two_or_more_hydrogens": 0, "quench_ps": 14.7, "structure_from_learned_potential": {"lattice_angstrom": [[11.424, 0.0, 0.0], [-5.712, 9.894, 0.0], [0.0, 0.0, 25.832]], "sites_fractional": [["W", 0.1724, 0.652, 0.0663], ["Se", 0.8372, 0.3167, 0.0037], ["Se", 0.8401, 0.3181, 0.1309], ["W", 0.3399, 0.9845, 0.0664], ["Se", 0.0056, 0.6502, 0.0013], ["Se", 0.0067, 0.6529, 0.131], ["W", 0.1725, 0.1503, 0.0656], ["Se", 0.8394, 0.8177, 0.0007], ["Se", 0.8394, 0.8189, 0.1284], ["W", 0.3403, 0.4858, 0.0658], ["Se", 0.0071, 0.1522, 0.001], ["Se", 0.0063, 0.151, 0.13], ["W", 0.5063, 0.8178, 0.0658], ["Se", 0.1725, 0.4859, 0.0018], ["Se", 0.1735, 0.4846, 0.1305], ["W", 0.5086, 0.3174, 0.067], ["Se", 0.1742, 0.9846, 0.0011], ["Se", 0.1719, 0.9841, 0.1301], ["W", 0.6723, 0.651, 0.0654], ["Se", 0.3435, 0.3183, 0.0035], ["Se", 0.339, 0.3174, 0.1294], ["W", 0.8393, 0.9853, 0.0651], ["Se", 0.506, 0.6509, 0.0009], ["Se", 0.5062, 0.651, 0.1303], ["W", 0.6711, 0.1494, 0.0672], ["Se", 0.339, 0.818, 0.0017], ["Se", 0.3398, 0.8176, 0.1306], ["W", 0.8395, 0.4858, 0.0669], ["Se", 0.5069, 0.151, 0.0021], ["Se", 0.5049, 0.1501, 0.1322], ["W", 0.0065, 0.8178, 0.0653], ["Se", 0.6731, 0.4835, 0.0018], ["Se", 0.673, 0.4865, 0.131], ["W", 0.0065, 0.3179, 0.0662], ["Se", 0.6718, 0.9852, 0.0012], ["Se", 0.6734, 0.9831, 0.1305], ["Tb", 0.0949, 0.4062, 0.8774], ["Tb", 0.2745, 0.9793, 0.5255], ["O", 0.3446, 0.3256, 0.8068], ["In", 0.0798, 0.0022, 0.6782], ["Tb", 0.368, 0.7588, 0.8104], ["O", 0.5534, 0.1399, 0.3542], ["Tb", 0.3601, 0.1049, 0.3035], ["Tb", 0.6319, 0.8741, 0.6884], ["O", 0.0713, 0.1568, 0.7223], ["In", 0.7297, 0.1038, 0.3516], ["O", 0.7821, 0.2374, 0.659], ["In", 0.2204, 0.2681, 0.5764], ["Tb", 0.9316, 0.0315, 0.7849], ["In", 0.5115, 0.3079, 0.5304], ["O", 0.8872, 0.3753, 0.8831], ["In", 0.763, 0.4095, 0.6451], ["O", 0.2955, 0.571, 0.3239], ["O", 0.5132, 0.7452, 0.7555], ["O", 0.2953, 0.9125, 0.8419], ["O", 0.0629, 0.205, 0.399], ["O", 0.4019, 0.1723, 0.4716], ["O", 0.694, 0.567, 0.3446], ["O", 0.9791, 0.8242, 0.3437], ["In", 0.9628, 0.6972, 0.5882], ["In", 0.6635, 0.3495, 0.3372], ["O", 0.0626, 0.9866, 0.8459], ["O", 0.8693, 0.7959, 0.2525], ["O", 0.9407, 0.6474, 0.802], ["O", 0.854, 0.7831, 0.552], ["O", 0.1007, 0.3004, 0.2828], ["O", 0.1692, 0.0399, 0.2653], ["In", 0.6062, 0.6729, 0.8072], ["O", 0.5356, 0.9616, 0.5099], ["O", 0.6668, 0.562, 0.7566], ["O", 0.05, 0.1087, 0.6169], ["Tb", 0.161, 0.6667, 0.4707], ["O", 0.8967, 0.2084, 0.5604], ["O", 0.1719, 0.3057, 0.5016], ["Tb", 0.1566, 0.9062, 0.3981], ["In", 0.4389, 0.4415, 0.8796], ["O", 0.9095, 0.541, 0.6961], ["O", 0.1195, 0.0018, 0.4697], ["O", 0.4928, 0.3248, 0.2997], ["O", 0.3893, 0.2172, 0.8946], ["In", 0.2013, 0.3388, 0.7611], ["Tb", 0.8543, 0.9686, 0.5819], ["O", 0.3181, 0.1583, 0.5765], ["In", 0.9131, 0.8461, 0.4748], ["Tb", 0.6714, 0.1308, 0.5722], ["Tb", 0.534, 0.0885, 0.4419], ["O", 0.7904, 0.0642, 0.7344], ["O", 0.2452, 0.5982, 0.5368], ["O", 0.2617, 0.8848, 0.3246], ["O", 0.9048, 0.4897, 0.5733], ["O", 0.0585, 0.2374, 0.8255], ["O", 0.2885, 0.698, 0.6438], ["Tb", 0.9183, 0.606, 0.3675], ["O", 0.5718, 0.6975, 0.2891], ["O", 0.6586, 0.9452, 0.6042], ["O", 0.7607, 0.5909, 0.6296], ["O", 0.843, 0.3572, 0.7846], ["O", 0.8341, 0.3213, 0.33], ["O", 0.6428, 0.5408, 0.8631], ["O", 0.5107, 0.6758, 0.6318], ["O", 0.6759, 0.5058, 0.5094], ["O", 0.3991, 0.9721, 0.5983], ["O", 0.2395, 0.1137, 0.3661], ["O", 0.9964, 0.8899, 0.7492], ["Tb", 0.6372, 0.5485, 0.4289], ["Tb", 0.3578, 0.5295, 0.489], ["O", 0.8253, 0.8699, 0.6653], ["O", 0.1263, 0.7733, 0.538], ["O", 0.4265, 0.4304, 0.5553], ["In", 0.7521, 0.4773, 0.8174], ["O", 0.5644, 0.0161, 0.8231], ["Tb", 0.2452, 0.2206, 0.437], ["Tb", 0.0423, 0.5479, 0.7557], ["Tb", 0.0711, 0.8164, 0.2688], ["O", 0.7404, 0.7689, 0.4205], ["Tb", 0.2834, 0.8628, 0.6797], ["O", 0.156, 0.386, 0.6166], ["In", 0.4479, 0.1104, 0.8473], ["O", 0.3403, 0.4277, 0.2414], ["O", 0.0081, 0.6051, 0.2897], ["O", 0.5762, 0.2737, 0.7998], ["O", 0.7671, 0.8594, 0.832], ["Tb", 0.3467, 0.7558, 0.3646], ["Tb", 0.662, 0.1633, 0.7385], ["Tb", 0.855, 0.6998, 0.7053], ["O", 0.7475, 0.4361, 0.414], ["Tb", 0.6236, 0.617, 0.5776], ["Tb", 0.0737, 0.4656, 0.319], ["In", 0.816, 0.4371, 0.4917], ["Tb", 0.4357, 0.4877, 0.3157], ["Tb", 0.9452, 0.2026, 0.468], ["O", 0.1163, 0.4254, 0.7148], ["Tb", 0.6297, 0.8732, 0.4572], ["O", 0.3037, 0.8941, 0.4463], ["In", 0.3162, 0.5412, 0.6639], ["O", 0.1792, 0.557, 0.8222], ["O", 0.5062, 0.981, 0.7018], ["Tb", 0.9723, 0.2344, 0.6688], ["Tb", 0.7686, 0.7945, 0.3286], ["Tb", 0.0591, 0.1144, 0.3211], ["O", 0.5795, 0.291, 0.696], ["O", 0.4433, 0.625, 0.8557], ["O", 0.5996, 0.2765, 0.5957], ["O", 0.3605, 0.6819, 0.44], ["O", 0.2405, 0.3514, 0.9076], ["O", 0.2818, 0.0624, 0.6949], ["O", 0.9948, 0.4321, 0.4801], ["O", 0.8369, 0.0133, 0.3237], ["O", 0.2099, 0.7628, 0.7552], ["In", 0.0528, 0.4312, 0.5599], ["Tb", 0.437, 0.7914, 0.5757], ["In", 0.4335, 0.1516, 0.6419], ["O", 0.419, 0.4399, 0.4182], ["O", 0.5609, 0.9067, 0.3799], ["O", 0.5495, 0.7065, 0.5179], ["In", 0.1967, 0.1735, 0.8685], ["O", 0.1136, 0.6185, 0.386], ["O", 0.0602, 0.8149, 0.6526], ["In", 0.4904, 0.3649, 0.7456], ["O", 0.6585, 0.2426, 0.5022], ["O", 0.7474, 0.1177, 0.4322], ["O", 0.9761, 0.7139, 0.4433], ["O", 0.8455, 0.984, 0.4947], ["O", 0.3586, 0.4085, 0.704], ["In", 0.1065, 0.8481, 0.8063], ["H", 0.1845, 0.3428, 0.2608], ["H", 0.5208, 0.7224, 0.2669], ["H", 0.8231, 0.7849, 0.2202], ["H", 0.3658, 0.3756, 0.2199], ["H", 0.8264, 0.3288, 0.9114], ["H", 0.6396, 0.027, 0.8436], ["H", 0.852, 0.3305, 0.82], ["H", 0.8134, 0.8406, 0.8592]]}, "structure_after_r2scan": {"lattice_angstrom": [[11.424, 0.0, 0.0], [-5.712, 9.894, 0.0], [0.0, 0.0, 25.832]], "sites_fractional": [["W", 0.1392, 0.585, 0.0735], ["Se", 0.8054, 0.2501, 0.01], ["Se", 0.807, 0.2518, 0.1384], ["W", 0.3071, 0.9182, 0.0735], ["Se", 0.973, 0.5842, 0.0081], ["Se", 0.973, 0.5855, 0.1382], ["W", 0.1395, 0.0843, 0.074], ["Se", 0.8066, 0.7516, 0.0075], ["Se", 0.8047, 0.7501, 0.1355], ["W", 0.3067, 0.4179, 0.0732], ["Se", 0.9754, 0.0863, 0.0084], ["Se", 0.9726, 0.0841, 0.1386], ["W", 0.474, 0.7506, 0.0728], ["Se", 0.1398, 0.419, 0.0092], ["Se", 0.1407, 0.4186, 0.1383], ["W", 0.4738, 0.2507, 0.0739], ["Se", 0.1411, 0.9191, 0.0086], ["Se", 0.1386, 0.9159, 0.1379], ["W", 0.6386, 0.5832, 0.072], ["Se", 0.3073, 0.2501, 0.0097], ["Se", 0.3067, 0.2514, 0.1381], ["W", 0.8073, 0.9193, 0.0725], ["Se", 0.4718, 0.5829, 0.0076], ["Se", 0.4737, 0.584, 0.1377], ["W", 0.6388, 0.0834, 0.074], ["Se", 0.3065, 0.7515, 0.0087], ["Se", 0.3076, 0.7511, 0.1379], ["W", 0.8066, 0.4189, 0.0735], ["Se", 0.4735, 0.0847, 0.0089], ["Se", 0.4727, 0.0842, 0.139], ["W", 0.9732, 0.7506, 0.0724], ["Se", 0.6391, 0.4158, 0.0081], ["Se", 0.6402, 0.4194, 0.1381], ["W", 0.9738, 0.2513, 0.0738], ["Se", 0.6398, 0.9187, 0.0083], ["Se", 0.6405, 0.9166, 0.138], ["Tb", 0.1377, 0.4348, 0.8782], ["Tb", 0.2887, 0.0036, 0.5217], ["O", 0.3549, 0.346, 0.8071], ["In", 0.0855, 0.0217, 0.6773], ["Tb", 0.3812, 0.7791, 0.8061], ["O", 0.5574, 0.1348, 0.3501], ["Tb", 0.3644, 0.1187, 0.2963], ["Tb", 0.6428, 0.8951, 0.6872], ["O", 0.0861, 0.1822, 0.7225], ["In", 0.7376, 0.1074, 0.3455], ["O", 0.7866, 0.255, 0.6566], ["In", 0.2263, 0.2872, 0.5716], ["Tb", 0.9453, 0.0567, 0.7849], ["In", 0.5232, 0.334, 0.5278], ["O", 0.9341, 0.3899, 0.8941], ["In", 0.7697, 0.4295, 0.6425], ["O", 0.303, 0.5824, 0.3221], ["O", 0.5311, 0.767, 0.7567], ["O", 0.308, 0.9317, 0.8384], ["O", 0.0801, 0.2487, 0.3893], ["O", 0.4141, 0.2033, 0.4682], ["O", 0.6906, 0.5921, 0.3443], ["O", 0.9803, 0.8359, 0.3432], ["In", 0.9735, 0.7209, 0.5861], ["In", 0.6731, 0.3477, 0.3362], ["O", 0.0742, 0.0042, 0.8467], ["O", 0.8634, 0.8071, 0.2521], ["O", 0.9519, 0.6682, 0.8031], ["O", 0.864, 0.8064, 0.5502], ["O", 0.0639, 0.3239, 0.2666], ["O", 0.1705, 0.0526, 0.2589], ["In", 0.6147, 0.6899, 0.8102], ["O", 0.5427, 0.9882, 0.5075], ["O", 0.6706, 0.5795, 0.7572], ["O", 0.0609, 0.1294, 0.6147], ["Tb", 0.1725, 0.6924, 0.4676], ["O", 0.9067, 0.2283, 0.5564], ["O", 0.1773, 0.3231, 0.4967], ["Tb", 0.1682, 0.9231, 0.3915], ["In", 0.4566, 0.4532, 0.881], ["O", 0.895, 0.5438, 0.7022], ["O", 0.1281, 0.0185, 0.4632], ["O", 0.5161, 0.3385, 0.2976], ["O", 0.4087, 0.2332, 0.8944], ["In", 0.211, 0.3716, 0.7623], ["Tb", 0.8646, 0.9939, 0.5778], ["O", 0.3273, 0.181, 0.5728], ["In", 0.9225, 0.8639, 0.4724], ["Tb", 0.6828, 0.1554, 0.5692], ["Tb", 0.5473, 0.1204, 0.4407], ["O", 0.8047, 0.0897, 0.7326], ["O", 0.2523, 0.6173, 0.5327], ["O", 0.2696, 0.9017, 0.3181], ["O", 0.9171, 0.5125, 0.5719], ["O", 0.077, 0.2577, 0.8278], ["O", 0.2959, 0.7191, 0.6407], ["Tb", 0.9144, 0.624, 0.3652], ["O", 0.5798, 0.6938, 0.2747], ["O", 0.6673, 0.9663, 0.6023], ["O", 0.7739, 0.6145, 0.6282], ["O", 0.8549, 0.3775, 0.7952], ["O", 0.8444, 0.3286, 0.3327], ["O", 0.6588, 0.5596, 0.8646], ["O", 0.5182, 0.6969, 0.6306], ["O", 0.6869, 0.5301, 0.5085], ["O", 0.4097, 0.9946, 0.5978], ["O", 0.249, 0.1324, 0.3596], ["O", 0.0068, 0.9115, 0.7487], ["Tb", 0.6426, 0.5678, 0.4271], ["Tb", 0.3667, 0.5511, 0.4853], ["O", 0.8378, 0.8945, 0.6642], ["O", 0.1377, 0.7991, 0.5357], ["O", 0.4346, 0.4538, 0.5518], ["In", 0.7589, 0.4977, 0.8134], ["O", 0.5795, 0.0355, 0.823], ["Tb", 0.2514, 0.2408, 0.4305], ["Tb", 0.0474, 0.5627, 0.7559], ["Tb", 0.0645, 0.8282, 0.2665], ["O", 0.7518, 0.7896, 0.4204], ["Tb", 0.2907, 0.8829, 0.6788], ["O", 0.1644, 0.4056, 0.6125], ["In", 0.4635, 0.1282, 0.8454], ["O", 0.3087, 0.3681, 0.2573], ["O", 0.0038, 0.6156, 0.2892], ["O", 0.5838, 0.2918, 0.7965], ["O", 0.781, 0.8763, 0.8316], ["Tb", 0.3627, 0.775, 0.3578], ["Tb", 0.6727, 0.1858, 0.7369], ["Tb", 0.8606, 0.7193, 0.7054], ["O", 0.7415, 0.4436, 0.4101], ["Tb", 0.6333, 0.6404, 0.5761], ["Tb", 0.0752, 0.4818, 0.3204], ["In", 0.8325, 0.4729, 0.4879], ["Tb", 0.4526, 0.4996, 0.3168], ["Tb", 0.9507, 0.2239, 0.4611], ["O", 0.1161, 0.4416, 0.71], ["Tb", 0.6345, 0.8887, 0.452], ["O", 0.3187, 0.922, 0.4433], ["In", 0.3201, 0.5592, 0.6601], ["O", 0.2045, 0.5592, 0.8107], ["O", 0.5132, 0.9956, 0.7055], ["Tb", 0.9807, 0.2514, 0.6671], ["Tb", 0.7612, 0.8194, 0.3285], ["Tb", 0.082, 0.1607, 0.3083], ["O", 0.5835, 0.3102, 0.6933], ["O", 0.4493, 0.6352, 0.8591], ["O", 0.6073, 0.2994, 0.5928], ["O", 0.3812, 0.7147, 0.4364], ["O", 0.2628, 0.3609, 0.9129], ["O", 0.289, 0.0837, 0.6925], ["O", 0.0034, 0.4529, 0.4754], ["O", 0.864, 0.0428, 0.3157], ["O", 0.2167, 0.7769, 0.7541], ["In", 0.0595, 0.449, 0.5556], ["Tb", 0.4468, 0.8147, 0.5733], ["In", 0.4393, 0.1742, 0.6387], ["O", 0.4242, 0.4597, 0.4124], ["O", 0.5958, 0.8886, 0.3627], ["O", 0.5575, 0.7289, 0.5161], ["In", 0.2152, 0.1905, 0.8669], ["O", 0.1289, 0.6612, 0.3827], ["O", 0.0662, 0.8292, 0.6534], ["In", 0.4933, 0.3811, 0.744], ["O", 0.6785, 0.2727, 0.4992], ["O", 0.7448, 0.119, 0.4263], ["O", 0.964, 0.708, 0.4471], ["O", 0.8575, 0.0074, 0.4904], ["O", 0.3673, 0.4384, 0.7057], ["In", 0.1162, 0.8683, 0.8054], ["H", 0.1531, 0.3599, 0.2501], ["H", 0.5246, 0.7247, 0.2584], ["H", 0.7873, 0.7503, 0.2308], ["H", 0.3452, 0.3282, 0.2343], ["H", 0.8663, 0.3404, 0.9199], ["H", 0.6542, 0.046, 0.8439], ["H", 0.8737, 0.358, 0.8306], ["H", 0.8334, 0.8599, 0.8571]]}, "definitions": "The barrier for holes is the channel's valence edge less the insulator's, and that for electrons is the insulator's conduction edge less the channel's. By our own rule, the glass's valence edge passes over one filled level for every 20 anions, which in oxides usually puts it 0.2 to 0.7 eV under the highest, and with nitrogen can put it further. Its conduction edge passes over up to as many empty levels that are spread over fewer than ten atoms.", "run_times": ["r²SCAN and HSE06 on the channel in our DFT code, 2 runs (3 to 12 atoms): 24 to 45 s each on 16 vCPUs (AMD EPYC, Intel Xeon).", "melt, quench and vibrations of the glass with PET-MAD, 6 runs (100 atoms): 1,605 to 2,419 s each on 4 vCPUs (AMD EPYC).", "r²SCAN relaxation of the glass in our DFT code, 6 runs (100 atoms): 94 to 527 s each on 16 vCPUs (AMD EPYC).", "levels of the glass in our DFT code, once with HSE06 and twice with dielectric-dependent PBE0, 6 runs (100 atoms): 306 to 399 s each on 16 vCPUs (AMD EPYC, Intel Xeon).", "melt and quench of the film with PET-MAD, 16 runs (137 atoms): 2,059 to 2,475 s each on 4 vCPUs (AMD EPYC).", "relaxation of the sheet on the film with PET-MAD and D3, 16 runs (173 atoms): 570 to 3,611 s each on 4 vCPUs (AMD EPYC).", "r²SCAN+rVV10 relaxation of the stack in our DFT code, 16 runs (173 atoms): 100 to 329 s each on 16 vCPUs (AMD EPYC, Intel Xeon)."]}